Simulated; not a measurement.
{"formula": "ZrTi2As", "space_group": "Cmcm", "property": "optical response and colour of a metal", "method": {"name": "r²SCAN", "program": "dft", "known_error": "In our tests on 21 metals, its reflectance near 633 nm missed the measured one by 4 percentage points in the median, but by 19 to 28 in copper, TiN and AuAl₂, and in an earlier test by 38 in VN."}, "notes": ["The spectrum is that of independent particles, without local fields or spin–orbit coupling. The free electrons' damping isn't calculated, but taken as 0.1 eV. The transitions between bands are smeared by 0.1 eV, and their lifetimes, which would smooth peaks and dips, are left out.", "A reflectance is a flat surface's at normal incidence, and the colour is that of its mirror reflection in daylight. They and ε are means over polarisations. The film is free-standing and has that mean ε, and the sunlight is AM1.5G. The sphere is far smaller than the wavelength, and a value for a range is a mean over photon energy.", "The lowest plasmon is taken as the first energy at which ε₁ rises through zero with an ε₂ under 2, or under 5 if that zero is sharp. The strongest peak of energy loss can lie far higher. Over 8 eV ε₁ often grazes zero, so the plasmon can be many eV wide, and another zero could have counted. Its energy hasn't been tested against measurement."], "values": {"unscreened_plasma_energy_of_free_electrons_eV": 2.75, "least_unscreened_plasma_energy_over_polarisations_eV": 2.05, "polarisation_of_plasmon_and_onset": "along a", "lowest_plasmon_eV": 18.52, "interband_onset_eV": null, "reflectance_percent": {"450 nm": 49, "550 nm": 47, "633 nm": 51, "650 nm": 52}, "permittivity_at_633_nm": {"ε1": 2.0, "ε2": 19}, "interband_ε2": {"0.5 eV": 36, "0.75 eV": 39, "1 eV": 35, "1.25 eV": 29, "1.5 eV": 26, "2 eV": 18, "3 eV": 16, "5 eV": 9.0}, "colour_CIELAB": {"L*": 75, "a*": 2, "b*": -1, "C*": 2}, "sunlight_absorbed_by_an_opaque_piece_percent": 46, "daylight_through_a_10_nm_film_percent": 26, "width_of_hyperbolic_range_eV": 0.0, "absorption_of_a_small_sphere_in_water_um2_per_um3": {"400 to 700 nm": 13, "700 to 1350 nm": 5.0}, "mean_interband_ε2_from_800_to_2500_nm": 33}, "structure": {"cell": {"a": 3.573, "b": 10.046, "c": 7.946}, "sites": [["Zr", "4c", 0, 0.0549, 0.25], ["Ti", "8f", 0, 0.3614, 0.0413], ["As", "4c", 0, 0.7701, 0.25]], "relaxed_in": "r²SCAN", "starting_structure": "a calculated one from the Alexandria database"}, "ground_state": {"method": "r²SCAN", "program": "dft", "energy_above_hull_meV_per_atom": 21, "magnetic_order": "none"}, "notes_on_the_results": {"notes": ["The free electrons' plasma energy is 2.75 eV (3.6 along a, 2.1 along b and 2.3 along c). The plasmon is given for light polarised along a, where the crystal conducts best. That polarisation's ε₁ first rises through zero at 0.99 eV, but with an ε₂ of 28 that is too damped to count as a plasmon. The lowest zero that is sharp, or has little loss, is the plasmon at 18.52 eV.", "For light polarised along a, the ε₂ of the transitions between bands is already over 1 at 0.3 eV, the lowest energy that is looked at, so no onset is given. A clear window, in which it stays under 1 just above the plasmon, is looked for only where the plasmon lies under 5 eV.", "At 633 nm, by axis, ε is 3.0 + 18i along a, −2.9 + 21i along b and 5.8 + 18i along c. Depending on the polarisation, it reflects 49% along a, 57% along b and 47% along c, a contrast of 10 points.", "The absorption of a small sphere of it in water has no strong, clear peak between 0.5 and 5 eV, but rises to 56 μm² per μm³ by 5 eV. The sphere's plasmon needs ε₁ near −3.5 and a small ε₂.", "From 3.68 eV to 4.98 eV, ε₁ is negative for one polarisation and positive for another, and that is the widest of several such stretches. But to count as hyperbolic it has to be larger in size than ε₂ in both, and no such range is 0.05 eV wide. Within that stretch it comes nearest at 4.64 eV, where ε is −2.6 + 9.5i along a, 0.57 + 9.3i along b and −0.81 + 12i along c."]}, "run_times": {"this_property": ["r²SCAN single point with independent-particle optics (8 atoms, 432 k-points, 216-point k-mesh for the optics, 125 bands, k·p interpolation between the k-points): 41 s on 4 vCPUs (AMD EPYC)."]}}